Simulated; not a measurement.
{"material": "Rh(111) on MgO(110) (rock salt structure)", "family": "metal films on oxides and halides", "design": {"metal": "Rh(111)", "substrate": "MgO(110)"}, "interface": "Rh(111) on MgO(110) (rock salt structure)", "metal_structure": "fcc", "model": "A clean film on a clean face, at 0 K. It is strained to a common cell with at least six of its atoms to a layer, and never to a smaller one or a multiple of that, even where the two lattices match, so it usually meets the face at many different sites. The work of adhesion is the work to part them, or twice the metal's surface energy if that is less. The contact angle follows from it by the Young–Dupré equation.", "method": "r²SCAN+rVV10 with PAW at 450 eV, in the DFT code. The learned potential PET-MAD searched for the face's reconstruction and the film's placing, and DFT relaxed the lowest that it found, with the ceramic's lower half held and the film's outer layers rigid. There is no dipole correction. Each material's crystal and surface energy, and an insulator's band edges, were calculated once beforehand, and aren't among this design's timed runs.", "check_against_measurements": {"summary": "The work of adhesion was compared with published wetting, mostly read at second hand (Harding 1970, Ogino 1973, Li 1992, Gladkikh 2015, and others). Nearly all is of liquid drops, whose works were divided by 0.78, the median ratio of the liquids' measured tensions to the calculated surface energies. On 46 pairs, changes were 0.73 J/m² off, against 0.84 for predicting none, but changes of substrate alone were no better than predicting none, and Fe, Co and Ni on silica came out about 1 J/m² too low. So the least change is supported only for a change of metal. A single contact angle, fitted to all pairs, does better, at 0.60. Pairs that reacted in the laboratory were left out, though some are allowed here, such as Ti on MgO. The angle was not scored, and the height and the barrier are unchecked. Three pairs that were found later, on Y₂O₃ and BaTiO₃, were missed by 0.4 to 0.6 J/m², and leave those figures nearly as they are. Only 16 of the listed crystals were compared, so the rest are unchecked, as are films of Sb, Bi and compounds.", "properties": {"work of adhesion": {"bar": "missed, with an error in a change of 0.73 J/m² where at most 0.45 was allowed, and 73% of signs right where 80% were needed", "least_change_taken_as_resolved": "0.8 J/m²"}}, "failed": {"a work of adhesion's change between two substrates": "an error in a change of 0.68 J/m², against a bar of 0.45 and 0.60 for predicting no change"}}, "work_of_adhesion_J_per_m2": 2.27, "work_to_part_J_per_m2": 2.27, "work_to_part_before_sides_relax_J_per_m2": 2.59, "work_to_part_by_PET_MAD_J_per_m2": 1.88, "contact_angle_degrees": 99, "metal_surface_energy_J_per_m2": 2.67, "ceramic_surface_energy_mean_of_both_faces_J_per_m2": 2.67, "first_layer_above_highest_ceramic_atom_angstrom": 2.18, "first_layer_to_nearest_ceramic_atom": {"Rh–O": {"least_angstrom": 2.1, "mean_angstrom": 2.66}, "Rh–Mg": {"least_angstrom": 2.67, "mean_angstrom": 2.74}}, "area_angstrom2": 62.2, "film_principal_strains": [0.0481, -0.0446], "angle_as_laid_between_film_shortest_in_plane_bond_and_face_shortest_repeat_degrees": 8.9, "k_mesh": [5, 2, 1], "electron_barrier_with_HSE06_edges_eV": 3.32, "ceramic_HSE06_gap_on_its_mesh_eV": 6.61, "barrier_range_over_the_middle_atoms_eV": 0.29, "barrier_definition": "The bulk's HSE06 conduction edge, lined up on the electrostatic potential at the slab's middle atoms, less the slab's r²SCAN+rVV10 Fermi level. The range is the span of those atoms' line-ups. That span is between single sites of a thin, relaxed slab, and isn't the mean's error. In 101 test designs the innermost atoms alone moved the mean by at most about 0.25 eV.", "bulk_HSE06_and_r2SCAN_edges_seconds_on_16_CPUs": 3, "structure_relaxed_by_PET_MAD": {"cell_angstrom": [[2.966, 4.195, 0.0], [-8.899, 8.39, 0.0], [0.0, 0.0, 27.108]], "elements": ["O", "O", "O", "O", "O", "Mg", "Mg", "Mg", "Mg", "Mg", "O", "O", "O", "O", "O", "Mg", "Mg", "Mg", "Mg", "Mg", "O", "O", "O", "O", "O", "Mg", "Mg", "Mg", "Mg", "Mg", "O", "O", "O", "O", "O", "Mg", "Mg", "Mg", "Mg", "Mg", "O", "O", "O", "O", "O", "Mg", "Mg", "Mg", "Mg", "Mg", "O", "O", "O", "O", "O", "Mg", "Mg", "Mg", "Mg", "Mg", "Rh", "Rh", "Rh", "Rh", "Rh", "Rh", "Rh", "Rh", "Rh", "Rh", "Rh", "Rh", "Rh", "Rh", "Rh", "Rh", "Rh", "Rh", "Rh", "Rh", "Rh", "Rh", "Rh", "Rh", "Rh", "Rh", "Rh", "Rh", "Rh", "Rh", "Rh", "Rh", "Rh", "Rh", "Rh", "Rh", "Rh", "Rh", "Rh", "Rh"], "positions_angstrom": [[-5.936, 10.49, 5.5], [-2.969, 6.295, 5.5], [-5.936, 6.295, 5.5], [-0.003, 2.1, 5.5], [-0.003, 6.295, 5.5], [-5.935, 8.39, 5.569], [-2.969, 4.195, 5.569], [-2.969, 8.39, 5.569], [2.964, 4.195, 5.569], [-0.002, 4.195, 5.569], [-4.452, 8.391, 6.916], [-1.485, 4.196, 6.916], [-1.485, 8.391, 6.916], [-7.418, 8.391, 6.916], [1.481, 4.196, 6.916], [-4.451, 10.488, 6.87], [-1.484, 6.293, 6.87], [-4.451, 6.293, 6.87], [1.482, 2.097, 6.87], [-1.484, 2.097, 6.87], [-5.933, 10.488, 8.44], [-2.966, 6.293, 8.44], [-5.933, 6.293, 8.44], [0.0, 2.098, 8.44], [0.0, 6.293, 8.44], [-5.933, 8.39, 8.44], [-2.966, 4.195, 8.44], [-2.966, 8.39, 8.44], [0.0, 0.0, 8.44], [0.0, 4.195, 8.44], [-4.441, 8.404, 9.9], [-1.491, 4.182, 9.904], [-4.45, 4.195, 9.899], [-7.41, 8.402, 9.906], [1.478, 4.186, 9.906], [-4.443, 10.505, 9.891], [-1.486, 6.282, 9.894], [-4.445, 6.3, 9.892], [1.483, 2.099, 9.888], [-1.49, 2.08, 9.894], [-5.908, 10.518, 11.404], [-2.967, 6.292, 11.394], [-5.909, 6.325, 11.398], [-0.024, 2.072, 11.409], [-0.026, 6.26, 11.404], [-5.902, 8.422, 11.431], [-2.984, 4.176, 11.422], [-2.952, 8.405, 11.416], [2.966, 4.197, 11.461], [-0.032, 4.162, 11.444], [-4.401, 8.44, 12.78], [-1.545, 4.147, 12.795], [-1.491, 8.392, 12.776], [-7.355, 8.449, 12.819], [1.43, 4.138, 12.83], [-4.399, 10.532, 12.82], [-1.51, 6.27, 12.83], [-4.426, 6.315, 12.824], [1.491, 2.104, 12.798], [-1.533, 2.042, 12.831], [2.741, 10.143, 15.18], [1.159, 8.119, 14.878], [-1.518, 8.386, 14.863], [-0.011, 10.471, 15.168], [-2.75, 10.772, 15.175], [-5.491, 11.193, 15.176], [-1.249, 12.847, 14.867], [-3.875, 13.137, 14.911], [2.487, 5.49, 15.197], [3.781, 7.745, 14.971], [3.929, 9.128, 17.317], [2.368, 7.097, 17.172], [-0.31, 7.508, 17.211], [1.234, 9.545, 17.299], [-1.461, 9.931, 17.301], [-4.171, 10.328, 17.296], [-0.024, 12.083, 17.21], [-2.685, 12.454, 17.217], [-5.308, 12.793, 17.305], [-3.919, 14.937, 17.243], [2.13, 3.94, 19.421], [3.614, 6.037, 19.421], [0.944, 6.457, 19.421], [2.427, 8.554, 19.421], [-0.243, 8.974, 19.421], [-2.913, 9.394, 19.421], [1.24, 11.072, 19.421], [-1.429, 11.491, 19.421], [-4.099, 11.911, 19.421], [-2.616, 14.008, 19.421], [2.526, 10.093, 21.608], [1.043, 7.995, 21.608], [-1.627, 8.415, 21.608], [-0.144, 10.512, 21.608], [-2.814, 10.932, 21.608], [-5.484, 11.351, 21.608], [-1.33, 13.029, 21.608], [-4.0, 13.449, 21.608], [2.229, 5.478, 21.608], [3.713, 7.576, 21.608]]}, "structure_relaxed_by_DFT": {"cell_angstrom": [[2.966, 4.195, 0.0], [-8.899, 8.39, 0.0], [0.0, 0.0, 27.108]], "elements": ["O", "O", "O", "O", "O", "Mg", "Mg", "Mg", "Mg", "Mg", "O", "O", "O", "O", "O", "Mg", "Mg", "Mg", "Mg", "Mg", "O", "O", "O", "O", "O", "Mg", "Mg", "Mg", "Mg", "Mg", "O", "O", "O", "O", "O", "Mg", "Mg", "Mg", "Mg", "Mg", "O", "O", "O", "O", "O", "Mg", "Mg", "Mg", "Mg", "Mg", "O", "O", "O", "O", "O", "Mg", "Mg", "Mg", "Mg", "Mg", "Rh", "Rh", "Rh", "Rh", "Rh", "Rh", "Rh", "Rh", "Rh", "Rh", "Rh", "Rh", "Rh", "Rh", "Rh", "Rh", "Rh", "Rh", "Rh", "Rh", "Rh", "Rh", "Rh", "Rh", "Rh", "Rh", "Rh", "Rh", "Rh", "Rh", "Rh", "Rh", "Rh", "Rh", "Rh", "Rh", "Rh", "Rh", "Rh", "Rh"], "positions_angstrom": [[-5.936, 10.49, 5.5], [-2.969, 6.295, 5.5], [-5.936, 6.295, 5.5], [-0.003, 2.1, 5.5], [-0.003, 6.295, 5.5], [-5.935, 8.39, 5.569], [-2.969, 4.195, 5.569], [-2.969, 8.39, 5.569], [2.964, 4.195, 5.569], [-0.002, 4.195, 5.569], [-4.452, 8.391, 6.916], [-1.485, 4.196, 6.916], [-1.485, 8.391, 6.916], [-7.418, 8.391, 6.916], [1.481, 4.196, 6.916], [-4.451, 10.488, 6.87], [-1.484, 6.293, 6.87], [-4.451, 6.293, 6.87], [1.482, 2.097, 6.87], [-1.484, 2.097, 6.87], [-5.933, 10.488, 8.44], [-2.966, 6.293, 8.44], [-5.933, 6.293, 8.44], [0.0, 2.098, 8.44], [0.0, 6.293, 8.44], [-5.933, 8.39, 8.44], [-2.966, 4.195, 8.44], [-2.966, 8.39, 8.44], [0.0, 0.0, 8.44], [0.0, 4.195, 8.44], [-4.444, 8.402, 9.902], [-1.492, 4.182, 9.905], [-4.451, 4.194, 9.901], [-7.413, 8.399, 9.911], [1.476, 4.185, 9.914], [-4.444, 10.502, 9.882], [-1.488, 6.284, 9.884], [-4.446, 6.3, 9.883], [1.482, 2.097, 9.88], [-1.492, 2.083, 9.885], [-5.913, 10.512, 11.399], [-2.969, 6.292, 11.386], [-5.911, 6.321, 11.388], [-0.025, 2.069, 11.404], [-0.025, 6.261, 11.394], [-5.908, 8.415, 11.416], [-2.986, 4.18, 11.405], [-2.954, 8.404, 11.403], [2.96, 4.193, 11.447], [-0.032, 4.167, 11.426], [-4.409, 8.441, 12.781], [-1.541, 4.145, 12.789], [-1.49, 8.39, 12.778], [-7.37, 8.438, 12.82], [1.424, 4.135, 12.839], [-4.399, 10.523, 12.794], [-1.51, 6.273, 12.805], [-4.426, 6.314, 12.802], [1.486, 2.092, 12.769], [-1.533, 2.058, 12.802], [2.729, 10.131, 15.154], [1.166, 8.098, 14.881], [-1.524, 8.394, 14.874], [-0.002, 10.473, 15.15], [-2.743, 10.798, 15.147], [-5.492, 11.221, 15.127], [-1.26, 12.871, 14.874], [-3.892, 13.168, 14.908], [2.461, 5.482, 15.144], [3.789, 7.731, 14.918], [3.922, 9.123, 17.269], [2.409, 7.054, 17.155], [-0.287, 7.486, 17.184], [1.247, 9.532, 17.248], [-1.443, 9.927, 17.247], [-4.146, 10.328, 17.248], [-0.002, 12.067, 17.181], [-2.669, 12.449, 17.185], [-5.307, 12.827, 17.263], [-3.862, 14.943, 17.221], [2.14, 3.944, 19.379], [3.623, 6.041, 19.379], [0.954, 6.461, 19.379], [2.437, 8.558, 19.379], [-0.233, 8.978, 19.379], [-2.903, 9.398, 19.379], [1.25, 11.076, 19.379], [-1.42, 11.495, 19.379], [-4.089, 11.915, 19.379], [-2.606, 14.012, 19.379], [2.536, 10.097, 21.566], [1.052, 7.999, 21.566], [-1.617, 8.419, 21.566], [-0.134, 10.516, 21.566], [-2.804, 10.936, 21.566], [-5.474, 11.355, 21.566], [-1.321, 13.033, 21.566], [-3.991, 13.453, 21.566], [2.239, 5.482, 21.566], [3.722, 7.58, 21.566]]}, "run_times": ["search of a film's placings with PET-MAD (100 atoms): 72 s on 16 vCPUs (AMD EPYC).", "r²SCAN+rVV10 relaxation of a slab, 5 runs (40 to 100 atoms): 34 to 296 s each on 16 vCPUs (AMD EPYC, Intel Xeon).", "r²SCAN+rVV10 levels of a slab (100 atoms): 63 s on 16 vCPUs (AMD EPYC)."]}